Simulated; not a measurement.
{"material": "amorphous Si₅₉Zn₂₆B₁₅ oxide", "family": "silicate glasses and oxynitrides", "design": {"base": "Si", "second": "B", "second_percent": 15, "third": "Zn", "third_percent": 26, "fourth": null, "fourth_percent": 0, "nitrogen": 0}, "nominal_atomic_percent": {"B": 5.63, "O": 62.48, "Si": 22.14, "Zn": 9.76}, "method": "One cell of this glass, which learned potentials quenched from the melt and DFT then relaxed. One cell's values scatter about the glass's. Springs kept the hot anions from pairing. So fast a quench leaves more disorder than a real glass has, and the composition may really crystallise or unmix. VASP then calculated the cells in r²SCAN+rVV10 at one k-point, without spin. A cell counts as relaxed if no force is over 0.15 eV/Å. A learned potential proposes how the ions follow a strain or a field, and directions in which it slides are pinned. That can leave one cell's modulus a fifth too high. The moduli are Voigt's averages, an upper bound. Neighbours are counted within 1.32 times the cation's usual distance to its three nearest anions, and their means are over the cations. The mean bond length averages each kind of bond's median. The formation energy is from the elements' crystals and molecules, whose runs had their own cutoff and k-meshes, with no correction. The electrons' responses are plain r²SCAN's. The spectrum is of independent electrons on a finer mesh, with the empty bands raised by HSE06's shift. Tauc's line is fitted where α is 30,000 to 200,000 per cm, and no gap is given where it ends well below the cells' lowest transitions. The index is at 633 nm, from ε∞ in a finite field, with that spectrum's dispersion.", "check_against_measurements": {"summary": "Against measurements on dense films and bulk glasses of oxides and oxynitrides, this method's mean error, and its root-mean-square error in a change, were: density 1% low and 5% (45 cases); Young's modulus 18% low and 21% (29 cases); index 1% high and 3% (34 cases); dielectric constant κ 3% low and 37% (76 cases); Tauc gap 13% low and 23% (31 cases, and 1 with no value). Over amorphous materials of all sorts, they were 1% high and 2% for 50 bond lengths, and 1% high and 13% for 53 coordination numbers. No formation energy or thermal conductivity was compared.", "properties": {"density": {"bar": "met", "least_change_taken_as_resolved": "12%"}, "Young's modulus": {"bar": "missed, with an error in a change of 21% (23% among films), against a bar of 11% and 64% for predicting no change", "least_change_taken_as_resolved": "26%"}, "refractive index": {"bar": "missed, with an error in a change of 4.1% among films, against a bar of 3.5% and 19% for predicting no change", "least_change_taken_as_resolved": "7%"}, "dielectric constant κ": {"bar": "missed, with an error in a change of 37% (45% among films), against a bar of 15% and 90% for predicting no change", "least_change_taken_as_resolved": "45%"}, "Tauc gap": {"bar": "missed, with an error in a change of 23%, against a bar of 9% and 39% for predicting no change", "least_change_taken_as_resolved": "26%"}, "mean bond length": {"bar": "missed, with an error in a change of 2.7% among films, against a bar of 2% and 22% for predicting no change", "least_change_taken_as_resolved": "4%"}, "mean coordination number": {"bar": "missed, with an error in a change of 13% (15% among films), against a bar of 10% and 69% for predicting no change", "least_change_taken_as_resolved": "17%"}}}, "atoms_in_the_cell": {"B": 6, "O": 65, "Si": 23, "Zn": 10}, "density_g_per_cm3": 2.656, "youngs_modulus_gpa": 71.106, "mean_coordination": 3.897, "mean_bond_length_angstrom": 1.695, "formation_energy_ev_per_atom": -2.627, "static_dielectric_constant": 4.833, "refractive_index": 1.525, "tauc_gap_ev": 5.193, "bulk_modulus_gpa": 48.826, "shear_modulus_gpa": 28.278, "electronic_dielectric_constant": 2.295, "hse06_gap_between_levels_at_gamma_ev": 5.493, "failures": [], "structure_from_the_learned_potential": {"cubic_cell_side_angstrom": 11.463, "positions_angstrom": {"B": [[9.424, 11.344, 1.798], [9.557, 4.11, 0.454], [3.295, 2.831, 4.978], [7.652, 8.669, 1.994], [6.334, 0.137, 7.569], [2.543, 1.839, 2.169]], "O": [[5.341, 4.298, 2.849], [0.881, 4.895, 2.87], [10.363, 7.148, 6.386], [1.593, 3.821, 7.193], [2.124, 0.907, 3.083], [6.743, 9.31, 1.227], [0.736, 5.954, 0.483], [5.876, 10.784, 6.57], [5.882, 11.025, 3.924], [6.38, 1.859, 2.791], [10.439, 0.79, 1.934], [0.961, 10.784, 5.577], [9.845, 0.994, 10.429], [0.303, 10.289, 10.731], [0.837, 6.154, 8.027], [5.338, 10.615, 10.955], [1.446, 7.717, 10.075], [4.651, 6.851, 2.278], [9.678, 8.649, 10.366], [8.435, 3.7, 11.266], [3.221, 5.993, 9.066], [2.73, 1.892, 5.839], [1.155, 7.812, 5.004], [8.511, 7.739, 1.434], [11.426, 8.295, 0.828], [8.924, 2.711, 6.34], [3.643, 10.195, 5.26], [3.929, 1.284, 10.589], [2.762, 3.7, 10.416], [2.909, 1.99, 8.391], [10.744, 3.513, 0.511], [10.382, 6.861, 3.763], [1.173, 1.575, 10.291], [2.571, 7.884, 0.99], [0.1, 10.478, 8.046], [4.53, 2.493, 4.545], [3.312, 10.57, 9.192], [8.141, 3.637, 8.657], [10.513, 4.292, 7.654], [2.339, 8.317, 7.809], [9.613, 10.232, 1.011], [9.447, 5.363, 1.147], [7.915, 7.77, 5.76], [8.377, 5.365, 6.673], [7.9, 0.955, 4.783], [3.729, 5.688, 0.161], [5.642, 0.39, 8.704], [5.634, 8.628, 5.001], [7.656, 8.788, 3.346], [5.287, 4.496, 9.795], [6.62, 6.399, 3.894], [3.836, 2.286, 2.032], [8.078, 6.482, 10.611], [8.55, 7.483, 8.27], [2.614, 3.923, 4.559], [0.409, 5.29, 5.477], [0.531, 1.407, 7.228], [0.176, 2.824, 4.491], [9.93, 0.212, 6.257], [1.518, 2.376, 1.446], [7.58, 0.736, 7.426], [6.794, 5.724, 1.305], [7.074, 8.85, 10.04], [4.965, 7.995, 11.333], [8.192, 0.012, 2.4]], "Si": [[6.959, 7.876, 4.49], [0.997, 4.166, 4.269], [8.593, 1.129, 6.211], [0.428, 4.907, 7.142], [2.036, 7.021, 8.684], [11.292, 6.993, 5.043], [3.828, 4.944, 10.172], [1.216, 7.449, 0.212], [8.183, 6.32, 0.783], [5.257, 10.191, 5.196], [8.372, 7.924, 9.794], [10.61, 9.453, 11.451], [4.488, 11.411, 9.803], [2.661, 2.107, 10.006], [5.828, 5.795, 2.623], [7.093, 0.555, 3.456], [3.991, 7.133, 0.825], [5.045, 2.729, 3.008], [1.89, 2.248, 7.204], [0.005, 11.384, 6.717], [8.948, 3.991, 7.308], [6.026, 9.215, 11.233], [8.811, 6.933, 6.774]], "Zn": [[7.081, 4.542, 10.074], [1.643, 9.759, 9.196], [2.119, 9.044, 6.026], [0.177, 1.545, 3.148], [8.858, 2.342, 9.825], [11.226, 1.64, 0.257], [11.048, 6.235, 2.15], [2.508, 0.123, 4.725], [1.197, 4.181, 0.945], [11.291, 0.288, 9.475]]}}, "structure_relaxed_by_dft": {"cubic_cell_side_angstrom": 11.456, "positions_angstrom": {"B": [[9.417, 11.334, 1.791], [9.546, 4.102, 0.475], [3.303, 2.826, 4.975], [7.654, 8.681, 1.992], [6.326, 0.134, 7.567], [2.543, 1.84, 2.152]], "O": [[5.342, 4.297, 2.852], [0.892, 4.899, 2.877], [10.371, 7.137, 6.396], [1.583, 3.81, 7.189], [2.111, 0.928, 3.082], [6.74, 9.321, 1.23], [0.731, 5.948, 0.47], [5.868, 10.775, 6.566], [5.87, 11.022, 3.92], [6.384, 1.857, 2.772], [10.445, 0.776, 1.929], [0.955, 10.77, 5.552], [9.829, 0.99, 10.412], [0.306, 10.287, 10.721], [0.835, 6.144, 8.046], [5.319, 10.601, 10.943], [1.459, 7.72, 10.073], [4.642, 6.844, 2.295], [9.685, 8.635, 10.348], [8.419, 3.698, 11.275], [3.229, 5.995, 9.066], [2.728, 1.884, 5.826], [1.162, 7.802, 4.996], [8.511, 7.749, 1.425], [11.415, 8.293, 0.829], [8.908, 2.71, 6.339], [3.637, 10.185, 5.256], [3.911, 1.274, 10.585], [2.764, 3.696, 10.398], [2.916, 1.984, 8.377], [10.729, 3.496, 0.539], [10.365, 6.844, 3.769], [1.158, 1.576, 10.257], [2.561, 7.877, 1.01], [0.09, 10.454, 8.027], [4.539, 2.487, 4.535], [3.296, 10.566, 9.173], [8.134, 3.651, 8.66], [10.499, 4.299, 7.652], [2.344, 8.305, 7.789], [9.596, 10.223, 0.997], [9.443, 5.364, 1.157], [7.928, 7.788, 5.758], [8.371, 5.367, 6.653], [7.889, 0.955, 4.779], [3.719, 5.685, 0.17], [5.634, 0.389, 8.703], [5.636, 8.621, 4.999], [7.663, 8.792, 3.346], [5.296, 4.503, 9.806], [6.632, 6.398, 3.897], [3.837, 2.286, 2.026], [8.082, 6.474, 10.606], [8.543, 7.473, 8.264], [2.623, 3.926, 4.568], [0.417, 5.294, 5.482], [0.538, 1.387, 7.219], [0.182, 2.829, 4.5], [9.919, 0.213, 6.251], [1.523, 2.374, 1.415], [7.578, 0.725, 7.426], [6.789, 5.737, 1.309], [7.071, 8.836, 10.044], [4.963, 7.984, 11.345], [8.189, 0.009, 2.398]], "Si": [[6.968, 7.878, 4.488], [1.01, 4.171, 4.279], [8.581, 1.127, 6.206], [0.427, 4.906, 7.146], [2.041, 7.019, 8.681], [11.288, 6.984, 5.042], [3.828, 4.942, 10.172], [1.213, 7.447, 0.215], [8.183, 6.325, 0.79], [5.253, 10.183, 5.194], [8.37, 7.916, 9.787], [10.603, 9.448, 11.439], [4.478, 11.401, 9.791], [2.653, 2.104, 9.991], [5.828, 5.795, 2.632], [7.086, 0.552, 3.449], [3.984, 7.127, 0.842], [5.05, 2.726, 2.998], [1.891, 2.239, 7.193], [0.001, 11.364, 6.696], [8.936, 3.994, 7.302], [6.019, 9.209, 11.233], [8.812, 6.933, 6.767]], "Zn": [[7.091, 4.571, 10.072], [1.63, 9.751, 9.182], [2.137, 9.035, 6.006], [0.162, 1.559, 3.147], [8.837, 2.35, 9.837], [11.233, 1.625, 0.251], [11.035, 6.217, 2.154], [2.51, 0.117, 4.703], [1.188, 4.184, 0.957], [11.265, 0.282, 9.446]]}}, "run_times": ["melt and quench on the learned potential PET-MAD-S 1.6 (with VASP's single points, to correct its pressure), 6 runs (96 to 104 atoms): 7,016 to 9,313 s each on 4 vCPUs (AMD EPYC).", "r²SCAN+rVV10 relaxation in VASP, 6 runs (96 to 104 atoms): 486 to 4,423 s each on 16 vCPUs (AMD EPYC, Intel Xeon).", "r²SCAN response to a field in VASP, 4 runs (101 to 104 atoms): 1,166 to 2,249 s each on 16 vCPUs (AMD EPYC, Intel Xeon).", "r²SCAN+rVV10 force constants in VASP, 4 runs (101 to 104 atoms): 1,259 to 1,963 s each on 16 vCPUs (AMD EPYC).", "r²SCAN+rVV10 elastic constants in VASP, 6 runs (96 to 104 atoms): 2,059 to 3,776 s each on 16 vCPUs (AMD EPYC).", "HSE06 levels in VASP, 4 runs (101 to 104 atoms): 209 to 263 s each on 16 vCPUs (AMD EPYC).", "r²SCAN optical spectrum in VASP, 4 runs (101 to 104 atoms): 690 to 1,043 s each on 16 vCPUs (AMD EPYC, Intel Xeon).", "r²SCAN response to a field in VASP (again, by damped steps, as the Born charges had missed their sum rule), 2 runs (104 atoms): 3,146 to 3,441 s each on 16 vCPUs (AMD EPYC)."]}